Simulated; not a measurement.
{"series": "A molecule breaks one of a surface atom's bonds (the etchant: H₂O; the surface: Si(110), with one H on each top Si atom; the site: 1; the bond: to *Si (a back bond); the atom's end groups: (OH)₂; the atom's bonds to the solid: 2; the earlier steps: 1 × H₂O)", "what_changes": "the proton's relay", "about": "These values are gathered from the members' own records, and the series may have further members that aren't given here. A pair of members is compared in the methods that have both. The methods disagree on it if two put it in opposite orders, each by more than any stated margin, and it's otherwise too close to tell if one is within that margin. Signs are counted likewise. A percentage is null where the mean size is within the margin. Agreement between methods doesn't show that they're right.", "quantities": [{"quantity": "the adsorption energy, in eV", "methods_and_checks": ["Plane-wave PAW DFT on slabs in VASP 6.6.1, with no zero-point terms. A learned potential proposed the structures, r²SCAN+rVV10 converged them, and any other method is a single point on those. Where 17 saddles from the same search were set against experiments, mostly for small molecules on silicon and metals, r²SCAN+rVV10's energy from the gas was off by 0.38 eV on average (70% of their mean size), and too low in 16. Against seven measured activation energies of eliminations from silanes, halodisilanes and germanes in the gas, r²SCAN+rVV10 with zero-point terms was off by 0.18 eV on average (8%), and missed our mark on the changes between like reactions (0.28 eV off, or about 100% of their mean size). On those molecules ωB97M-V (7%) and CCSD(T) (5%) met our marks. The highest step of one atom's removal didn't predict the measured activation energies of eight whole etches of Si and SiO₂, and missed our mark. Three of those, all by halogens or their atoms, had a stage for which no path to a stable product was found, and the other five were off by 0.8 eV on average (about 80%). These checks, and any counts of repeated searches, are from calculations in our DFT code, another code. The quickest 26 of 28 steps that were searched afresh in both codes had the same sort of outcome, though in one a search found only a part of the path. Their r²SCAN+rVV10 barriers and other energies differed by a mean 0.018 eV (under 2%), and by at most 0.05 eV but for two reaction energies (0.13 and 0.28 eV), whose searches probably found different products. The other 2 weren't compared. RPBE has no dispersion term, so can put a state that dispersion binds, as it does a large adsorbed molecule, far too high. The methods' agreement is therefore also counted without it. A value “on a cluster” is a hybrid's on the slab, corrected to the named method on a cluster that is cut from it, and so isn't independent of that hybrid's."], "members": [{"member": "H₂O", "note": "Its own record lists a doubt. Its path starts with one bond already parted, for which no saddle was located. On its path the second molecule reacts by itself, and relays no proton, and the first only takes its place afterwards. Earlier steps pressed their atoms into a tight place, and the value includes the relief of any strain there.", "r²SCAN+rVV10": -1.02, "CCSD(T) on a cluster": -0.86, "HSE06-D3(BJ)": -0.96, "rev-vdW-DF2": -0.96, "RPBE": -0.42, "ωB97M-V on a cluster": -0.88}, {"member": "NH₃", "note": "Its own record lists a doubt. Earlier steps pressed their atoms into a tight place, and the value includes the relief of any strain there.", "r²SCAN+rVV10": -1.03, "CCSD(T) on a cluster": -0.89, "HSE06-D3(BJ)": -1.0, "rev-vdW-DF2": -1.0, "RPBE": -0.44, "ωB97M-V on a cluster": -0.9}, {"member": "none", "note": "Earlier steps pressed their atoms into a tight place, and the value includes the relief of any strain there.", "r²SCAN+rVV10": -0.51, "CCSD(T) on a cluster": -0.45, "HSE06-D3(BJ)": -0.47, "rev-vdW-DF2": -0.48, "RPBE": -0.2, "ωB97M-V on a cluster": -0.45}], "agreement": {"margin": 0.03, "all methods but CCSD(T) on a cluster and RPBE and ωB97M-V on a cluster": {"on_each_member's_sign": {"agree": 3, "disagree": 0}, "on_each_pair's_order": {"agree": 2, "disagree": 0, "too_close_to_tell": 1}}, "all methods": {"on_each_member's_sign": {"agree": 3, "disagree": 0}, "on_each_pair's_order": {"agree": 2, "disagree": 0, "too_close_to_tell": 1}}, "HSE06-D3(BJ) against r²SCAN+rVV10": {"on_each_member's_sign": {"agree": 3, "disagree": 0}, "on_each_pair's_order": {"agree": 2, "disagree": 0, "too_close_to_tell": 1}, "mean_difference": 0.0433, "mean_absolute_difference_as_percent_of_the_mean_size": 5.1, "mean_absolute_difference_in_changes_between_members_as_percent_of_their_mean_size": 5.8}, "rev-vdW-DF2 against r²SCAN+rVV10": {"on_each_member's_sign": {"agree": 3, "disagree": 0}, "on_each_pair's_order": {"agree": 2, "disagree": 0, "too_close_to_tell": 1}, "mean_difference": 0.04, "mean_absolute_difference_as_percent_of_the_mean_size": 4.7, "mean_absolute_difference_in_changes_between_members_as_percent_of_their_mean_size": 5.8}, "CCSD(T) on a cluster against r²SCAN+rVV10": {"on_each_member's_sign": {"agree": 3, "disagree": 0}, "on_each_pair's_order": {"agree": 2, "disagree": 0, "too_close_to_tell": 1}, "mean_difference": 0.12, "mean_absolute_difference_as_percent_of_the_mean_size": 14.1, "mean_absolute_difference_in_changes_between_members_as_percent_of_their_mean_size": 19.2}, "RPBE against r²SCAN+rVV10": {"on_each_member's_sign": {"agree": 3, "disagree": 0}, "on_each_pair's_order": {"agree": 2, "disagree": 0, "too_close_to_tell": 1}, "mean_difference": 0.5, "mean_absolute_difference_as_percent_of_the_mean_size": 58.6, "mean_absolute_difference_in_changes_between_members_as_percent_of_their_mean_size": 55.8}, "ωB97M-V on a cluster against r²SCAN+rVV10": {"on_each_member's_sign": {"agree": 3, "disagree": 0}, "on_each_pair's_order": {"agree": 2, "disagree": 0, "too_close_to_tell": 1}, "mean_difference": 0.11, "mean_absolute_difference_as_percent_of_the_mean_size": 12.9, "mean_absolute_difference_in_changes_between_members_as_percent_of_their_mean_size": 15.4}}}, {"quantity": "the reaction energy, in eV", "methods_and_checks": ["Plane-wave PAW DFT on slabs in VASP 6.6.1, with no zero-point terms. A learned potential proposed the structures, r²SCAN+rVV10 converged them, and any other method is a single point on those. Where 17 saddles from the same search were set against experiments, mostly for small molecules on silicon and metals, r²SCAN+rVV10's energy from the gas was off by 0.38 eV on average (70% of their mean size), and too low in 16. Against seven measured activation energies of eliminations from silanes, halodisilanes and germanes in the gas, r²SCAN+rVV10 with zero-point terms was off by 0.18 eV on average (8%), and missed our mark on the changes between like reactions (0.28 eV off, or about 100% of their mean size). On those molecules ωB97M-V (7%) and CCSD(T) (5%) met our marks. The highest step of one atom's removal didn't predict the measured activation energies of eight whole etches of Si and SiO₂, and missed our mark. Three of those, all by halogens or their atoms, had a stage for which no path to a stable product was found, and the other five were off by 0.8 eV on average (about 80%). These checks, and any counts of repeated searches, are from calculations in our DFT code, another code. The quickest 26 of 28 steps that were searched afresh in both codes had the same sort of outcome, though in one a search found only a part of the path. Their r²SCAN+rVV10 barriers and other energies differed by a mean 0.018 eV (under 2%), and by at most 0.05 eV but for two reaction energies (0.13 and 0.28 eV), whose searches probably found different products. The other 2 weren't compared. RPBE has no dispersion term, so can put a state that dispersion binds, as it does a large adsorbed molecule, far too high. The methods' agreement is therefore also counted without it. A value “on a cluster” is a hybrid's on the slab, corrected to the named method on a cluster that is cut from it, and so isn't independent of that hybrid's. A relay comes back unchanged, so it can't change this energy. Any differences here only show which forms of the surface and the product each case's search found."], "members": [{"member": "H₂O", "note": "Its own record lists a doubt. On its path the second molecule reacts by itself, and relays no proton, and the first only takes its place afterwards. Earlier steps pressed their atoms into a tight place, and the value includes the relief of any strain there.", "r²SCAN+rVV10": -1.61, "CCSD(T) on a cluster": -1.55, "HSE06-D3(BJ)": -1.38, "rev-vdW-DF2": -1.45, "RPBE": -1.49, "ωB97M-V on a cluster": -1.6}, {"member": "NH₃", "note": "Its own record lists a doubt. Earlier steps pressed their atoms into a tight place, and the value includes the relief of any strain there. It's to the lowest product found. The path's own is -1.60 eV in r²SCAN+rVV10.", "r²SCAN+rVV10": -1.65, "HSE06-D3(BJ)": -1.42, "rev-vdW-DF2": -1.5, "RPBE": -1.52}, {"member": "none", "note": "Earlier steps pressed their atoms into a tight place, and the value includes the relief of any strain there.", "r²SCAN+rVV10": -1.62, "CCSD(T) on a cluster": -1.53, "HSE06-D3(BJ)": -1.37, "rev-vdW-DF2": -1.44, "RPBE": -1.45, "ωB97M-V on a cluster": -1.58}], "agreement": {"margin": 0.03, "all methods but CCSD(T) on a cluster and RPBE and ωB97M-V on a cluster": {"on_each_member's_sign": {"agree": 3, "disagree": 0}, "on_each_pair's_order": {"agree": 1, "disagree": 0, "too_close_to_tell": 2}}, "all methods": {"on_each_member's_sign": {"agree": 3, "disagree": 0}, "on_each_pair's_order": {"agree": 0, "disagree": 0, "too_close_to_tell": 3}}, "HSE06-D3(BJ) against r²SCAN+rVV10": {"on_each_member's_sign": {"agree": 3, "disagree": 0}, "on_each_pair's_order": {"agree": 1, "disagree": 0, "too_close_to_tell": 2}, "mean_difference": 0.237, "mean_absolute_difference_as_percent_of_the_mean_size": 14.5, "mean_absolute_difference_in_changes_between_members_as_percent_of_their_mean_size": null}, "rev-vdW-DF2 against r²SCAN+rVV10": {"on_each_member's_sign": {"agree": 3, "disagree": 0}, "on_each_pair's_order": {"agree": 1, "disagree": 0, "too_close_to_tell": 2}, "mean_difference": 0.163, "mean_absolute_difference_as_percent_of_the_mean_size": 10.0, "mean_absolute_difference_in_changes_between_members_as_percent_of_their_mean_size": null}, "RPBE against r²SCAN+rVV10": {"on_each_member's_sign": {"agree": 3, "disagree": 0}, "on_each_pair's_order": {"agree": 0, "disagree": 0, "too_close_to_tell": 3}, "mean_difference": 0.14, "mean_absolute_difference_as_percent_of_the_mean_size": 8.6, "mean_absolute_difference_in_changes_between_members_as_percent_of_their_mean_size": null}, "CCSD(T) on a cluster against r²SCAN+rVV10": {"on_each_member's_sign": {"agree": 2, "disagree": 0}, "on_each_pair's_order": {"agree": 0, "disagree": 0, "too_close_to_tell": 1}, "mean_difference": 0.075, "mean_absolute_difference_as_percent_of_the_mean_size": 4.6, "mean_absolute_difference_in_changes_between_members_as_percent_of_their_mean_size": null}, "ωB97M-V on a cluster against r²SCAN+rVV10": {"on_each_member's_sign": {"agree": 2, "disagree": 0}, "on_each_pair's_order": {"agree": 0, "disagree": 0, "too_close_to_tell": 1}, "mean_difference": 0.025, "mean_absolute_difference_as_percent_of_the_mean_size": 1.5, "mean_absolute_difference_in_changes_between_members_as_percent_of_their_mean_size": null}}}]}